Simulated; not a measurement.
{"formula": "FeRuRhGe", "space_group": "F-43m", "property": "Bader charges", "method": {"name": "r²SCAN, with Bader's analysis of the density", "program": "our DFT code", "known_error": "In our tests on over 100 crystals, our DFT code's and VASP's mean charges of an element differed by 0.01 e in the median, and by about 0.3 e at most, in perchlorates, where our DFT code's match a calculation with all the electrons."}, "notes": ["A Bader charge is not an oxidation state: in a salt it's usually smaller, and in an alloy it also counts how the atoms share the space.", "Our own script averages the atoms' charges, and gives any maximum of the density on a bond between two like atoms of a non-metal or metalloid to those atoms.", "Electrons between the atoms, as in an electride, count as an atom's unless the density has a maximum there.", "The remaining notes are on the crystal's structure and ground state.", "r²SCAN puts the magnetic metals Cr, Fe and Co too low in energy beside many of their compounds, so one that has been made can seem unstable, most of all where that element is among its competing phases.", "r²SCAN can give a metal moments that are too large, or that the real one lacks, and can choose the wrong order."], "caution": "The crystal's structure or ground state is in some doubt; see the notes after the results.", "values": {"mean_charges_e": {"Fe": 0.72, "Ru": -0.45, "Rh": -0.58, "Ge": 0.3}, "mean_basin_volumes_Å3": {"Fe": 9.8, "Ru": 15.7, "Rh": 15.6, "Ge": 12.5}}, "structure": {"cell": {"a": 5.983}, "sites": [["Fe", "4a", 0, 0, 0], ["Ru", "4c", 0.25, 0.25, 0.25], ["Rh", "4d", 0.75, 0.75, 0.75], ["Ge", "4b", 0.5, 0.5, 0.5]], "relaxed_in": "r²SCAN", "starting_structure": "a calculated one from the Alexandria database"}, "ground_state": {"method": "r²SCAN", "program": "our DFT code", "energy_above_hull_meV_per_atom": 2, "magnetic_order": "ferromagnetic"}, "notes_on_the_results": {"notes": ["The remaining notes are on the crystal's structure and ground state.", "The ground state leaves out spin–orbit coupling, which is strong on Ru, and can change or remove the moments, and with them the order and any gap."]}, "run_times": {"this_property": ["Our DFT code, r²SCAN single point with Bader charges (4 atoms, 16×16×16 k-mesh, spin-polarised): 30 s on 4 vCPUs (AMD EPYC)."]}}